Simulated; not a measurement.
{"formula": "Sr3Co(CN)3", "space_group": "P6_3/m", "property": "point defect", "of": {"defect": "Co vacancy"}, "method": {"name": "r²SCAN supercell at one k-point, searched from several starting structures in PBEsol, corrected for its size, and set against HSE06's band edges", "program": "VASP 6.6.1, with our DFT code for the band edges and the permittivity, and pydefect 0.10.1 for the correction"}, "notes": ["Charges from +3 to −3 were calculated, in a supercell of 60 atoms whose images lie 10.2 Å apart. There, at one mean-value k-point, away from Γ, VASP relaxed 26 defect structures with PBEsol, and then, with r²SCAN, the best at each charge that the defect held. A relaxation stops, often at its first step in the second functional, once it is predicted to gain under 4 meV more in the first or 8 meV in the second, and that gain is counted. One that runs out of steps may have up to 50 meV left. The size correction (after Kumagai and Oba) uses a static permittivity of 10.2 to 12.8 by axis.", "N₂ is taken as no richer than at 1000 K and 1 bar, and all else is at 0 K.", "The remaining notes are on the crystal's structure and ground state.", "The gap in r²SCAN is typically 20 to 30% too narrow, by our tests."], "caution": "Some of these results are doubtful; see the notes after them.", "values": {"host_band_gap_eV": 1.69, "stable_charges": [3, 2, 1, 0], "further_charges_may_be_stable": true, "transition_levels": [{"charges": "+3/+2", "above_valence_band_eV": 0.01, "below_conduction_band_eV": 1.68}, {"charges": "+2/+1", "above_valence_band_eV": 0.08, "below_conduction_band_eV": 1.6}, {"charges": "+1/0", "above_valence_band_eV": null, "below_conduction_band_eV": null}], "formation_energy_with_fermi_level_at_valence_band_top_eV": {"+3": 2.19, "+2": 2.2, "+1": 2.28, "0": null}, "formation_energy_with_fermi_level_in_mid_gap_eV": 3.13, "growth_for_these_energies": {"favours_the_defect": "most", "chemical_potentials_from_elements_at_0_K_eV": {"Co": -0.94}, "in_equilibrium_with": ["solid Sr₂C₃ from our own calculations", "solid SrCN₂ from the Materials Project", "solid Sr₂N from the Materials Project"]}, "opposite_growth": {"chemical_potentials_from_elements_at_0_K_eV": {"Co": 0.0}, "in_equilibrium_with": ["elemental Co"], "adds_to_formation_energy_eV": 0.94}, "unpaired_electrons": {"+3": 0, "+2": 1, "+1": 0}}, "structure": {"cell": {"a": 8.68, "c": 5.389}, "sites": [["Sr", "6h", 0.372, 0.0655, 0.25], ["Co", "2c", "1/3", "2/3", 0.25], ["C", "6h", 0.1492, 0.6957, 0.25], ["N", "6h", 0.0236, 0.7248, 0.25]], "relaxed_in": "r²SCAN", "starting_structure": "a calculated one from the Materials Project"}, "ground_state": {"method": "r²SCAN", "program": "our DFT code", "energy_above_hull_meV_per_atom": 0, "magnetic_order": "none"}, "notes_on_the_results": {"notes": ["Aligned by the mean electrostatic potential, HSE06's valence-band top lies 0.17 eV below r²SCAN's, and its conduction-band bottom 0.29 eV above r²SCAN's, whose gap is 1.22 eV with the supercell's settings. Unless it is said below, a deep level stays put while those edges move, so its depth changes by that edge's shift.", "The level (+1/0) isn't settled: at a charge of 0, its electron might trap itself in so polar a crystal, and no distortion that would trap it was calculated. It isn't known whether the defect can turn negative.", "At a charge of +1, one C atom nearby moves 1.1 Å towards the site, and then has 1 C at 1.30 Å and 1 N at 1.32 Å, while 2 other C atoms move 0.6 to 0.9 Å. At a charge of +2, with one unpaired electron and 42% of the atoms' spin on one N and one C, its 3 nearest C (at first 1.74 Å away) move by up to 0.8 Å outwards and 0.1 Å inwards. At a charge of +3, its 3 nearest C (at first 1.74 Å away) move by up to 0.9 Å outwards.", "That near the valence-band top, and at so high a charge, (+3/+2) and (+2/+1) may not lie in the gap at all, given the error of the correction for the cell's size.", "These further numbers aren't settled. A state at a charge of 0 isn't counted, since a carrier might trap itself more deeply. If it is counted, then by r²SCAN's own states, at +3, +2, +1, 0, −1, −2 and −3, (+1/0) lies 0.56 eV below the conduction-band bottom.", "These numbers aren't settled, and are only for information. With the Fermi level at the valence-band top, the formation energy came out at 3.88 eV or less at a charge of 0. A bound isn't a run's energy, but that of the next charge with a weakly bound carrier added.", "With the Fermi level at the valence-band top, the formation energy is 9.76 eV at a charge of −3. By these runs that charge is never stable, and in a larger cell the defect may not keep it.", "The level (+3/+2) lies inside r²SCAN's own valence band, and would leave the gap if it moved with that edge to HSE06's. The level (+2/+1) lies inside r²SCAN's own valence band, and would leave the gap if it moved with that edge to HSE06's. The charge +2 is stable by only 0.04 eV, which is within this method's error, so it may not be stable at all. Only the nearest neighbours are listed, so longer bonds may be left out. HSE06 may make the gap of a non-magnetic compound of Co far too wide, as it does pyrite's by over 1 eV, so levels may lie nearer one edge or both than is given. The edges' error also passes into the formation energies of charged states, and of those with a shallow or localised carrier."], "on_the_method": {"known_error": "This sort of defect wasn't checked systematically, but donors' levels deeper than 0.1 eV were 0.4 eV from measured ones on average, and anion vacancies' 0.6 eV; formation energies were 0.5 eV off for Schottky and Frenkel pairs, nearly all in halides, and a like calculation of neutral oxygen vacancies was 0.8 eV off."}}, "run_times": {"this_property": ["Our DFT code, r²SCAN single point (20 atoms, 45 k-points): 8 s on 4 vCPUs (Intel Xeon 6975P-C).", "Our DFT code, HSE06 single point with band energies (20 atoms, 45 k-points, bands at 1 k-point): 74 s on 16 vCPUs (AMD EPYC).", "Our DFT code, r²SCAN single point with band energies (20 atoms, 96 k-points, bands at 4 k-points): 18 s on 4 vCPUs (AMD EPYC).", "Our DFT code, r²SCAN DFPT Γ-point phonons, permittivity and Born charges with their ground state (20 atoms, 45 k-points, further k-points of its own for the field's response): 50 s on 16 vCPUs (AMD EPYC).", "pydefect, finite-size charge corrections, 32 runs: 2 to 4 s each on 4 vCPUs (AMD EPYC), summing to 85 s.", "Its runs, timed or not, include those on the perfect crystal, and any on an element, but not those behind its hull of competing phases."]}}